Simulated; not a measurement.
{"formula": "ZrP2", "space_group": "I4/mcm", "property": "Bader charges", "method": {"name": "r²SCAN, with Bader's analysis of the density", "program": "our DFT code", "known_error": "In our tests on over 100 crystals, our DFT code's and VASP's mean charges of an element differed by 0.01 e in the median, and by about 0.3 e at most, in perchlorates, where our DFT code's match a calculation with all the electrons."}, "notes": ["A Bader charge is not an oxidation state: in a salt it's usually smaller, and in an alloy it also counts how the atoms share the space.", "Our own script averages the atoms' charges, and gives any maximum of the density on a bond between two like atoms of a non-metal or metalloid to those atoms.", "Electrons between the atoms, as in an electride, count as an atom's unless the density has a maximum there."], "values": {"mean_charges_e": {"Zr": 1.81, "P": -0.9}, "mean_basin_volumes_Å3": {"Zr": 13.1, "P": 19.7}}, "structure": {"cell": {"a": 5.621, "c": 6.648}, "sites": [["Zr", "4a", 0, 0, 0.25], ["P", "8h", 0.1366, 0.6366, 0]], "relaxed_in": "r²SCAN", "starting_structure": "a calculated one from the Alexandria database"}, "ground_state": {"method": "r²SCAN", "program": "our DFT code", "energy_above_hull_meV_per_atom": 0, "magnetic_order": "none"}, "run_times": {"this_property": ["Our DFT code, r²SCAN single point with Bader charges (6 atoms, 10×10×10 k-mesh): 10 s on 4 vCPUs (AMD EPYC)."]}}